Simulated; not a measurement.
{"material": "amorphous SiO₂/largely crystalline HfO₂ with an oxide layer of 75% Po and 25% Ra", "family": "dipole layers between amorphous silica and largely crystalline hafnia", "design": {"dopant": "Ra", "codopant": "Po", "share": 75}, "added_cations_1e14_per_cm2": {"Po": 5.44, "Ra": 1.81}, "method": "Learned potentials made this structure. NEP89 quenched the two films, and PET-MAD relaxed them, and then, with every mass set to 25 u, melted the middle of the stack at 5000 K, held it at 3200 K for 4.5 ps, cooled it to 1400 K in 9 ps and then to 100 K, and relaxed it. r²SCAN at 500 eV (PAW, Γ point, dipole correction) then relaxed it for up to 12 steps, towards 0.12 eV/Å. Atoms tagged 0 stayed where the potentials put them, and those tagged 2 moved as one body. The undoped stacks' and crystalline oxides' values were calculated beforehand in the DFT code, with the same PAW files. A threshold shift is the vacuum step of a blank, which is the same stack with a layer of HfO₂, less this stack's.", "check_against_measurements": "This method missed its check: for six elements, differences between mean shifts were 0.32 V off, where 0.25 was allowed and predicting no change gives 0.44. That supports a large change's direction, and not its size. The other quantities are unchecked. No measured shift was compared for Po. No measured shift was compared for Ra.", "limits": "There is no silicon channel, gate metal or fixed charge, and the layer was put at the interface by hand. The potentials have no explicit long-range electrostatics. PET-MAD's energies favour large dipoles more than r²SCAN's do, so it probably exaggerates differences between layers. The slab's free faces can set its gap. The melt's height is fixed by an assumed volume for each oxide, which the added thickness mostly repeats.", "note": "This is one small glass. Its step scatters from glass to glass by 0.6 to 1.2 V, depending on the layer, so only the mean of many is a prediction. A state's shares are as the DFT code divides it among the atoms, and another division would give other shares.", "zero_of_the_shifts": "The blank only adds HfO₂ to HfO₂, which should shift nothing, yet its vacuum step lies 0.26 ± 0.05 V from that of the stack with no layer, for an unknown cause. So the zero of these shifts is unsure by about that much, and those from the blank were mostly more negative than the measured ones.", "threshold_shift_of_all_cells_V": {"mean": -1.266, "standard_error": 0.074, "cells": 126, "mean_from_the_stack_with_no_layer": -0.997}, "r2SCAN": {"vacuum_step_hafnia_less_silica_eV": -0.713, "slab_gap_eV": 3.052, "highest_filled_state_shares": {"O": 0.93, "Si": 0.0, "Hf": 0.04, "Po": 0.01, "Ra": 0.02}, "lowest_empty_state_shares": {"O": 0.47, "Si": 0.02, "Hf": 0.01, "Po": 0.48, "Ra": 0.01}, "threshold_shift_V": -0.458, "largest_force_left_eV_per_angstrom": 0.096, "dopants": {"Po": {"effective_coordination_number": 3.96, "oxygen_bond_angstrom": 2.11, "share_of_its_oxygens_on_Si": 0.3, "share_of_its_oxygens_on_Hf": 0.52}, "Ra": {"effective_coordination_number": 6.91, "oxygen_bond_angstrom": 2.839, "share_of_its_oxygens_on_Si": 0.08, "share_of_its_oxygens_on_Hf": 0.67}}, "Si_O_Si_bridges": 44, "oxygens_on_one_Si": 8, "O_O_bonds": 0}, "structure_from_the_learned_potentials": {"cell_angstrom": [10.5, 10.5, 29.0], "elements": "O O O O O Si Si O O O O O O O Si O O Si O O O Si Si Si Si O O Si O O O Si O Si O O O O O O O Si O O O Si O Si O O Si Si O O Si O Si O O Si Si O O O Si O Si O O Si O Si Hf Hf Hf Hf Hf O O O O Hf O O Hf O Hf Hf Hf O O O O Hf O Hf O O O O O O O O O O O O O O O Hf Hf O Hf O Hf O O O Hf O Hf O O O O Hf O Hf O Hf Hf Hf O O O O O O O O O Hf O O Po Ra Ra O O Po O O O O Po O O O O Po Po Po O O", "tags": "1110111100111110000111101000101100000110110110000100000100101100011000012121212121222121221112221112222122112112122122121111221111112122122122111111111111111111111111", "positions_angstrom": [[3.906, 8.294, 12.697], [2.484, 0.53, 8.909], [2.161, 4.919, 9.802], [6.349, 4.383, 5.498], [6.967, 8.958, 9.064], [4.058, 6.618, 12.664], [1.606, 4.01, 11.017], [5.236, 6.187, 11.615], [3.03, 7.819, 5.85], [0.044, 4.913, 8.228], [0.438, 4.534, 11.977], [7.939, 2.502, 11.838], [7.929, 10.097, 11.383], [4.126, 5.916, 14.082], [4.301, 1.894, 14.258], [4.617, 9.996, 6.018], [5.6, 1.878, 5.504], [1.66, 4.864, 8.284], [2.139, 3.711, 7.252], [2.462, 8.8, 10.44], [7.512, 7.507, 11.217], [7.754, 3.397, 10.512], [2.51, 9.399, 8.961], [7.954, 4.515, 5.762], [6.579, 6.265, 10.709], [3.749, 8.804, 8.199], [10.024, 2.492, 7.184], [2.183, 3.877, 5.631], [6.595, 2.893, 9.555], [4.959, 3.397, 7.577], [2.902, 3.504, 11.847], [1.458, 1.147, 10.017], [3.728, 3.622, 5.201], [8.817, 10.15, 5.898], [9.662, 0.844, 5.166], [1.021, 2.878, 5.036], [1.15, 9.013, 8.196], [4.839, 3.356, 14.803], [6.372, 6.466, 9.099], [2.187, 6.271, 7.689], [1.083, 2.712, 10.091], [3.597, 2.084, 11.466], [5.723, 0.973, 7.976], [9.412, 8.561, 9.7], [2.55, 6.521, 11.942], [6.803, 7.678, 8.049], [1.872, 5.429, 5.223], [10.202, 9.527, 8.68], [5.679, 7.827, 6.88], [4.634, 1.756, 12.641], [5.149, 3.364, 5.949], [10.038, 2.383, 5.556], [9.385, 9.998, 7.399], [8.171, 4.303, 7.377], [5.798, 0.552, 6.394], [4.245, 2.175, 9.975], [9.48, 3.697, 8.125], [8.848, 3.365, 5.016], [0.077, 0.308, 9.743], [4.233, 8.568, 6.685], [7.947, 8.839, 10.382], [9.086, 3.278, 9.617], [7.244, 10.468, 6.015], [8.555, 5.945, 5.245], [9.135, 7.288, 5.965], [1.027, 5.637, 14.813], [5.325, 2.341, 8.771], [8.223, 7.359, 7.324], [0.26, 7.228, 6.142], [1.817, 6.752, 6.178], [8.934, 8.699, 5.163], [2.432, 8.175, 11.912], [1.068, 1.346, 23.548], [0.576, 6.946, 16.514], [3.663, 3.096, 22.463], [10.272, 8.14, 19.779], [8.911, 6.596, 22.44], [3.931, 3.01, 20.318], [2.546, 4.845, 22.168], [6.424, 6.619, 19.555], [7.791, 4.847, 22.155], [7.735, 2.975, 18.37], [5.034, 3.1, 23.937], [7.476, 10.09, 23.973], [6.328, 1.344, 23.559], [9.682, 10.093, 20.128], [3.664, 6.598, 22.46], [2.819, 2.931, 18.644], [8.909, 10.096, 22.439], [2.22, 3.094, 23.984], [9.276, 6.435, 15.625], [4.108, 1.282, 18.309], [1.162, 6.584, 20.261], [6.328, 4.846, 23.557], [10.278, 3.096, 23.915], [1.072, 4.843, 23.55], [3.741, 4.891, 18.576], [1.118, 3.346, 19.63], [1.434, 8.496, 18.582], [5.073, 1.352, 21.978], [5.073, 8.346, 21.976], [7.477, 6.596, 23.971], [2.219, 6.596, 23.977], [9.546, 7.712, 17.89], [7.792, 8.345, 22.152], [10.32, 1.349, 21.958], [0.731, 8.785, 15.752], [9.116, 3.156, 20.242], [10.321, 8.35, 21.96], [6.432, 9.152, 16.801], [2.778, 3.568, 16.67], [6.33, 8.343, 23.555], [5.385, 4.885, 19.815], [7.476, 3.097, 23.973], [1.072, 8.347, 23.548], [3.986, 6.568, 20.422], [3.661, 10.099, 22.46], [5.032, 10.099, 23.932], [6.563, 1.33, 18.0], [2.218, 10.097, 23.981], [2.816, 9.975, 18.504], [9.1, 6.572, 20.345], [5.445, 1.236, 19.886], [3.816, 10.155, 20.327], [10.279, 6.597, 23.914], [5.032, 6.598, 23.936], [8.935, 4.756, 18.084], [5.428, 8.29, 19.933], [7.921, 2.827, 16.23], [2.64, 6.674, 18.848], [6.834, 5.297, 15.37], [10.331, 4.998, 19.735], [8.909, 3.097, 22.44], [10.394, 1.531, 19.774], [2.545, 1.348, 22.165], [10.32, 4.844, 21.962], [2.706, 6.639, 16.646], [2.547, 8.35, 22.167], [5.071, 4.851, 21.977], [0.919, 5.587, 18.043], [10.276, 10.102, 23.914], [7.792, 1.345, 22.162], [9.397, 1.737, 18.091], [5.307, 0.168, 16.757], [4.039, 8.248, 18.514], [6.362, 4.542, 17.953], [10.055, 5.79, 13.482], [8.775, 10.099, 16.554], [0.406, 2.952, 15.803], [9.234, 4.04, 14.016], [7.435, 4.913, 11.008], [7.164, 3.428, 14.509], [0.248, 0.543, 14.338], [2.744, 1.627, 14.537], [1.545, 1.074, 18.657], [1.205, 8.766, 12.769], [7.686, 6.164, 17.14], [3.351, 10.038, 16.598], [6.458, 3.048, 20.004], [2.36, 0.977, 11.399], [5.365, 0.881, 14.947], [9.168, 0.924, 12.461], [4.082, 5.119, 16.058], [1.93, 9.945, 14.51], [8.139, 1.105, 14.107], [6.43, 9.992, 19.922]]}, "structure_after_r2SCAN": {"cell_angstrom": [10.5, 10.5, 29.0], "elements": "O O O O O Si Si O O O O O O O Si O O Si O O O Si Si Si Si O O Si O O O Si O Si O O O O O O O Si O O O Si O Si O O Si Si O O Si O Si O O Si Si O O O Si O Si O O Si O Si Hf Hf Hf Hf Hf O O O O Hf O O Hf O Hf Hf Hf O O O O Hf O Hf O O O O O O O O O O O O O O O Hf Hf O Hf O Hf O O O Hf O Hf O O O O Hf O Hf O Hf Hf Hf O O O O O O O O O Hf O O Po Ra Ra O O Po O O O O Po O O O O Po Po Po O O", "tags": "1110111100111110000111101000101100000110110110000100000100101100011000012121212121222121221112221112222122112112122122121111221111112122122122111111111111111111111111", "positions_angstrom": [[3.939, 8.153, 12.66], [2.478, 0.504, 8.899], [2.236, 4.856, 9.764], [6.349, 4.383, 5.498], [6.972, 8.943, 9.075], [4.116, 6.479, 12.603], [1.632, 3.991, 10.986], [5.299, 6.087, 11.555], [3.03, 7.819, 5.85], [0.044, 4.913, 8.228], [0.426, 4.567, 11.845], [7.988, 2.415, 11.794], [8.0, 10.03, 11.385], [4.2, 5.731, 13.99], [4.425, 1.731, 14.149], [4.617, 9.996, 6.018], [5.6, 1.878, 5.504], [1.66, 4.864, 8.284], [2.139, 3.711, 7.252], [2.497, 8.738, 10.427], [7.55, 7.454, 11.2], [7.778, 3.34, 10.498], [2.509, 9.377, 8.965], [7.954, 4.515, 5.762], [6.642, 6.204, 10.672], [3.749, 8.804, 8.199], [10.024, 2.492, 7.184], [2.183, 3.877, 5.631], [6.564, 2.881, 9.586], [4.959, 3.397, 7.577], [2.887, 3.444, 11.859], [1.456, 1.13, 9.998], [3.728, 3.622, 5.201], [8.817, 10.15, 5.898], [9.662, 0.844, 5.166], [1.021, 2.878, 5.036], [1.15, 9.013, 8.196], [4.961, 3.184, 14.694], [6.406, 6.441, 9.073], [2.187, 6.271, 7.689], [1.092, 2.689, 10.071], [3.592, 2.039, 11.429], [5.723, 0.973, 7.976], [9.433, 8.522, 9.676], [2.63, 6.378, 11.845], [6.803, 7.678, 8.049], [1.872, 5.429, 5.223], [10.202, 9.527, 8.68], [5.679, 7.827, 6.88], [4.701, 1.674, 12.516], [5.149, 3.364, 5.949], [10.038, 2.383, 5.556], [9.385, 9.998, 7.399], [8.171, 4.303, 7.377], [5.798, 0.552, 6.394], [4.189, 2.177, 9.922], [9.48, 3.697, 8.125], [8.848, 3.365, 5.016], [0.068, 0.298, 9.737], [4.233, 8.568, 6.685], [7.975, 8.786, 10.372], [9.089, 3.198, 9.583], [7.244, 10.468, 6.015], [8.555, 5.945, 5.245], [9.135, 7.288, 5.965], [1.126, 5.514, 14.658], [5.312, 2.34, 8.767], [8.223, 7.359, 7.324], [0.26, 7.228, 6.142], [1.817, 6.752, 6.178], [8.934, 8.699, 5.163], [2.477, 8.02, 11.856], [1.329, 1.1, 23.37], [0.74, 6.754, 16.397], [3.924, 2.85, 22.285], [10.491, 7.908, 19.627], [9.172, 6.35, 22.262], [4.177, 2.773, 20.122], [2.807, 4.598, 21.989], [6.654, 6.401, 19.31], [8.052, 4.601, 21.977], [7.951, 2.74, 18.175], [5.294, 2.854, 23.758], [7.736, 9.844, 23.795], [6.588, 1.098, 23.381], [9.921, 9.86, 19.944], [3.924, 6.352, 22.282], [3.033, 2.661, 18.479], [9.17, 9.85, 22.261], [2.481, 2.847, 23.806], [9.392, 6.341, 15.495], [4.336, 1.008, 18.127], [1.394, 6.337, 20.106], [6.589, 4.6, 23.378], [10.539, 2.849, 23.737], [1.333, 4.597, 23.372], [3.943, 4.66, 18.41], [1.352, 3.11, 19.459], [1.636, 8.25, 18.421], [5.334, 1.106, 21.8], [5.334, 8.1, 21.798], [7.738, 6.35, 23.793], [2.479, 6.35, 23.799], [9.704, 7.488, 17.756], [8.053, 8.099, 21.974], [10.581, 1.103, 21.78], [0.933, 8.61, 15.668], [9.353, 2.917, 20.068], [10.582, 8.104, 21.782], [6.582, 8.888, 16.605], [2.964, 3.342, 16.536], [6.59, 8.097, 23.377], [5.598, 4.63, 19.634], [7.737, 2.851, 23.795], [1.333, 8.101, 23.369], [4.247, 6.334, 20.238], [3.922, 9.853, 22.281], [5.293, 9.853, 23.753], [6.793, 1.081, 17.797], [2.478, 9.85, 23.802], [3.028, 9.722, 18.326], [9.332, 6.329, 20.17], [5.689, 0.99, 19.708], [4.06, 9.901, 20.141], [10.54, 6.351, 23.736], [5.293, 6.351, 23.758], [9.107, 4.568, 17.946], [5.643, 8.065, 19.755], [8.118, 2.709, 16.079], [2.85, 6.436, 18.702], [6.95, 5.194, 15.26], [10.544, 4.746, 19.572], [9.17, 2.85, 22.262], [10.616, 1.3, 19.589], [2.806, 1.102, 21.987], [10.581, 4.598, 21.784], [2.887, 6.433, 16.516], [2.808, 8.103, 21.988], [5.332, 4.604, 21.799], [1.093, 5.371, 17.877], [10.537, 9.856, 23.735], [8.052, 1.099, 21.984], [9.643, 1.543, 17.897], [5.496, -0.073, 16.563], [4.245, 8.014, 18.333], [6.529, 4.315, 17.776], [10.085, 5.72, 13.43], [8.986, 9.888, 16.376], [0.555, 2.76, 15.642], [9.305, 3.935, 13.871], [7.519, 4.87, 10.977], [7.295, 3.352, 14.424], [0.356, 0.366, 14.231], [2.878, 1.421, 14.426], [1.782, 0.832, 18.513], [1.249, 8.565, 12.73], [7.869, 6.008, 17.089], [3.52, 9.813, 16.405], [6.696, 2.801, 19.824], [2.346, 0.938, 11.38], [5.498, 0.693, 14.772], [9.223, 0.855, 12.403], [4.236, 4.917, 15.948], [2.042, 9.779, 14.404], [8.215, 0.931, 14.024], [6.663, 9.751, 19.768]]}, "run_times": ["melt and quench of 2 cells with the learned potential PET-MAD, 64 runs (166 atoms): 2,063 to 6,003 s each on 4 vCPUs (AMD EPYC, Intel Xeon).", "r²SCAN relaxation, 128 runs (166 atoms): 557 to 3,109 s each on 16 vCPUs (AMD EPYC, Intel Xeon).", "HSE06 single point, 4 runs (166 atoms): 847 to 1,569 s each on 16 vCPUs (AMD EPYC, Intel Xeon)."]}